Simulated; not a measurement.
{"formula": "SmCo(SeO3)2Cl", "space_group": "P-1", "property": "electric field gradients and quadrupole couplings", "method": {"name": "r²SCAN+U (U = 2.3 eV on Co)", "program": "our DFT code", "known_error": "In our tests on 74 crystals, none a known magnet or with a U, 83 quadrupole couplings lay typically 10% from the measured ones, but small ones can be far off, and in four salts with nearly degenerate d orbitals Fe's Mössbauer splittings were mostly 1.6 to 3 times too large."}, "notes": ["The gradients are for atoms at rest. Vzz is the tensor's principal value of largest size. A coupling is the size of eQVzz/h, for the isotope's tabulated quadrupole moment Q (Stone, IAEA, INDC(NDS)-0833, 2021). A site's number counts its element's sites in the structure's order.", "The gradients are those of the magnetic state, whose order, uneven filling of the orbitals or slight distortion can give a site a gradient or an asymmetry that the structure's symmetry forbids. Where it makes a site's atoms differ, the largest is given. An NQR line leaves out the hyperfine field of that order, which would split it.", "Any hyperfine field from the 4f moments of Sm is left out.", "The remaining notes are on the crystal's structure and ground state.", "Sm is calculated as trivalent, with its 4f electrons held in the core, so their moment and levels are left out. Its PAW file is pslibrary's, regenerated with an added f projector that was set by agreement with VASP.", "Sm's empty 4f level may really lie below the conduction band, and narrow the gap.", "In our tests on oxides, the gap in r²SCAN with a U missed measured ones by 0.5 eV on average, and was about as often too wide as too narrow.", "r²SCAN+U can choose the wrong magnetic order, or give one to a crystal that really has none."], "caution": "Some of these results are doubtful; see the notes after them.", "structure": {"cell": {"a": 7.15, "b": 8.906, "c": 11.967, "alpha": 97.44, "beta": 105.58, "gamma": 107.89}, "sites": [["Sm", "2i", 0.1675, 0.3812, 0.4343], ["Sm", "2i", 0.1822, 0.9026, 0.9363], ["Co", "2i", 0.0787, 0.6146, 0.1557], ["Co", "2i", 0.0964, 0.1016, 0.654], ["Se", "2i", 0.2456, 0.0152, 0.2513], ["Se", "2i", 0.2679, 0.6037, 0.7413], ["Se", "2i", 0.463, 0.7336, 0.4101], ["Se", "2i", 0.4814, 0.2556, 0.9241], ["Cl", "2i", 0.1342, 0.3751, 0.0508], ["Cl", "2i", 0.1613, 0.8888, 0.5331], ["O", "2i", 0.0974, 0.4952, 0.6029], ["O", "2i", 0.1044, 0.8284, 0.2638], ["O", "2i", 0.1132, 0.0153, 0.109], ["O", "2i", 0.1317, 0.1145, 0.3271], ["O", "2i", 0.1244, 0.7252, 0.7579], ["O", "2i", 0.2111, 0.4855, 0.8346], ["O", "2i", 0.2697, 0.5709, 0.3061], ["O", "2i", 0.2806, 0.099, 0.8185], ["O", "2i", 0.31, 0.7759, 0.1053], ["O", "2i", 0.3148, 0.2827, 0.613], ["O", "2i", 0.4717, 0.6421, 0.527], ["O", "2i", 0.4866, 0.1527, 0.0362]], "relaxed_in": "r²SCAN+U (U = 2.3 eV on Co)", "starting_structure": "a measured one from the Crystallography Open Database"}, "values": {"sites": {"Sm1": {"Vzz_1e21_V_per_m2": null}, "Sm2": {"Vzz_1e21_V_per_m2": null}, "Co1": {"Vzz_1e21_V_per_m2": 8.67, "asymmetry": 0.16, "isotope": "59Co", "quadrupole_coupling_size_MHz": 88.1, "highest_NQR_line_MHz": 18.8}, "Co2": {"Vzz_1e21_V_per_m2": 8.69, "asymmetry": 0.37, "isotope": "59Co", "quadrupole_coupling_size_MHz": 88.2, "highest_NQR_line_MHz": 18.6}, "Se1": {"Vzz_1e21_V_per_m2": -36.4, "asymmetry": 0.06}, "Se2": {"Vzz_1e21_V_per_m2": -37.3, "asymmetry": 0.14}, "Se3": {"Vzz_1e21_V_per_m2": -35.9, "asymmetry": 0.04}, "Se4": {"Vzz_1e21_V_per_m2": -36.6, "asymmetry": 0.06}, "Cl1": {"Vzz_1e21_V_per_m2": 2.55, "asymmetry": 0.87, "Vzz_axis": "towards a neighbouring Co", "isotope": "35Cl", "quadrupole_coupling_size_MHz": 5.04, "highest_NQR_line_MHz": 2.82}, "Cl2": {"Vzz_1e21_V_per_m2": -3.25, "asymmetry": 0.32, "Vzz_axis": "at 73° to its shortest bond (to Co)", "isotope": "35Cl", "quadrupole_coupling_size_MHz": 6.43, "highest_NQR_line_MHz": 3.27}, "O1": {"Vzz_1e21_V_per_m2": 13.3, "asymmetry": 0.14, "isotope": "17O", "quadrupole_coupling_size_MHz": 8.21, "highest_NQR_line_MHz": 2.45}, "O2": {"Vzz_1e21_V_per_m2": 13.9, "asymmetry": 0.5, "isotope": "17O", "quadrupole_coupling_size_MHz": 8.59, "highest_NQR_line_MHz": 2.47}, "O3": {"Vzz_1e21_V_per_m2": 13.4, "asymmetry": 0.23, "isotope": "17O", "quadrupole_coupling_size_MHz": 8.27, "highest_NQR_line_MHz": 2.46}, "O4": {"Vzz_1e21_V_per_m2": 13.8, "asymmetry": 0.29, "isotope": "17O", "quadrupole_coupling_size_MHz": 8.53, "highest_NQR_line_MHz": 2.52}, "O5": {"Vzz_1e21_V_per_m2": 13.5, "asymmetry": 0.22, "isotope": "17O", "quadrupole_coupling_size_MHz": 8.35, "highest_NQR_line_MHz": 2.48}, "O6": {"Vzz_1e21_V_per_m2": 13.5, "asymmetry": 0.09, "isotope": "17O", "quadrupole_coupling_size_MHz": 8.35, "highest_NQR_line_MHz": 2.5}, "O7": {"Vzz_1e21_V_per_m2": 13.1, "asymmetry": 0.28, "isotope": "17O", "quadrupole_coupling_size_MHz": 8.13, "highest_NQR_line_MHz": 2.4}, "O8": {"Vzz_1e21_V_per_m2": 13.3, "asymmetry": 0.34, "isotope": "17O", "quadrupole_coupling_size_MHz": 8.23, "highest_NQR_line_MHz": 2.41}, "O9": {"Vzz_1e21_V_per_m2": 12.9, "asymmetry": 0.21, "isotope": "17O", "quadrupole_coupling_size_MHz": 7.98, "highest_NQR_line_MHz": 2.37}, "O10": {"Vzz_1e21_V_per_m2": 12.9, "asymmetry": 0.19, "isotope": "17O", "quadrupole_coupling_size_MHz": 7.99, "highest_NQR_line_MHz": 2.38}, "O11": {"Vzz_1e21_V_per_m2": 14.3, "asymmetry": 0.22, "isotope": "17O", "quadrupole_coupling_size_MHz": 8.82, "highest_NQR_line_MHz": 2.62}, "O12": {"Vzz_1e21_V_per_m2": 13.9, "asymmetry": 0.21, "isotope": "17O", "quadrupole_coupling_size_MHz": 8.61, "highest_NQR_line_MHz": 2.56}}}, "ground_state": {"method": "r²SCAN+U", "program": "our DFT code", "energy_above_hull_meV_per_atom": 0, "magnetic_order_without_4f_moments": "ferrimagnetic"}, "notes_on_the_results": {"notes": ["In 10²¹ V/m², Vzz comes out as +9.89 (asymmetry 0.37) at Sm1 and −9.34 (asymmetry 0.13) at Sm2. That isn't given as a value, since the 4f electrons are frozen as a round shell, which leaves out their own gradient.", "By Löwdin's projections, Cl1's p orbital along the axis of Vzz holds 1.85 electrons, and the two across it 1.87 each on average; Cl2's p orbital along the axis of Vzz holds 1.88 electrons, and the two across it 1.86 each on average. These counts move charge from anions to cations, so they compare only between sites with like neighbours, and to about 0.03 electron. In our tests an imbalance of under 0.2 electron followed the gradient poorly.", "Where the asymmetry is near 1, Vzz's sign and axis say little.", "The remaining notes are on the crystal's structure and ground state.", "Its opposed Co moments are equal, as in an antiferromagnet, and it counts as ferrimagnetic only because no symmetry relates their sites.", "The electrons with a U may settle in several states, and this is the lowest that a search found in this cell."]}, "run_times": {"this_property": ["Our DFT code, r²SCAN+U single point with electric field gradients (44 atoms, 72 k-points, spin-polarised): 3.7 min on 16 vCPUs (AMD EPYC).", "Our DFT code, r²SCAN+U single point (44 atoms, 72 k-points, spin-polarised): 5.7 min on 16 vCPUs (AMD EPYC).", "Together these used 2.5 vCPU-hours."]}}